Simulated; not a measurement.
{"formula": "Ba2CdPoO6", "space_group": "Fm-3m", "property": "refractive index and optical absorption", "method": {"name": "r²SCAN by independent particles, moved to HSE06's gap, without excitons, local fields, phonons or spin–orbit coupling", "program": "dft", "known_error": "In our tests on 54 crystals with direct gaps over 1.2 eV, it missed the refractive index measured below the gap by 3% on average, while Abbe numbers were about a quarter too high, and absorption near the edge was often only half the measured."}, "notes": ["The onsets share the error of HSE06's gap. In our tests on 31 oxides and halides of Zn, Cd, Ga, In, Ge, Sn or Sb, HSE06's gap was nearly always narrower than the measured one, by 0.55 eV on average.", "The remaining notes are on the crystal's structure and ground state.", "Nearly all the compounds of Po from which the hull is built are copies of like elements' compounds, so a missing competing phase is likelier than usual.", "Without spin–orbit coupling, the gap in r²SCAN of a compound of Pb, Bi or Po can be far wider than the real one, as it is in PbTe and Bi₂Te₃."], "caution": "Some of these results are doubtful; see the notes after them.", "structure": {"cell": {"a": 8.54}, "sites": [["Ba", "8c", 0.25, 0.25, 0.25], ["Cd", "4a", 0, 0, 0], ["Po", "4b", 0.5, 0.5, 0.5], ["O", "24e", 0.2614, 0, 0]], "relaxed_in": "r²SCAN", "starting_structure": "a guess, made by putting other elements into another crystal's structure, with its cell estimated from like compounds, by learned potentials and a fit to DFT's volumes"}, "values": {"refractive_index_at_long_wavelengths": 2.23, "electronic_permittivity": 4.95, "refractive_index_at_589_nm": 2.34, "abbe_number": null, "onset_of_direct_absorption_at_1_per_μm_eV": 1.63, "onset_above_band_gap_eV": 0.74, "onset_of_direct_absorption_at_10_per_μm_eV": 2.89, "direct_absorption_at_589_nm_per_μm": 6.5, "efficiency_of_an_ideal_solar_cell_0.5_μm_thick_by_direct_absorption_percent": 16.4}, "ground_state": {"method": "r²SCAN", "program": "dft", "energy_above_hull_meV_per_atom": 0, "magnetic_order": "none"}, "notes_on_the_results": {"notes": ["Every transition is moved up by 0.67 eV, which makes the least direct gap 0.89 eV, as in HSE06. That is also its band gap.", "The transition across r²SCAN's least direct gap, at Γ, is forbidden or nearly so: its Kane energy 2|p|²/m is under 0.01 eV. The first transition at that point whose mean Kane energy is 1 eV or more lies 0.75 eV higher.", "Direct absorption that is under 1 per μm, but can still matter in a thick piece, begins at the least direct gap of 0.89 eV.", "Up to 8 eV, the mean ε₂, smoothed by 0.1 eV, has peaks of 2.6 at 3.8 eV and 4.8 at 6.7 eV.", "Light of 589 nm lies above the direct gap, so the index there is the real part of a complex one, which we haven't tested and which can change fast with the wavelength. The index doesn't rise from 656 nm to 486, where it is 2.41 and 2.28, so it has no Abbe number.", "Sunlight (AM1.5G) offers 52.1 mA/cm² above the band gap of 0.89 eV, of which a film 500 nm thick on a mirror, with no reflection at its front, absorbs 30.4. With only the radiative loss of a perfect absorber with that gap, a film's efficiency would be 16.4%. That is as uncertain as the absorption near the edge.", "The shift exceeds the gap that it corrects, so the strength of the absorption near the edge is uncertain. If p, d or f levels of Po form a band edge, spin–orbit coupling mixes them, which can brighten a weak or forbidden transition, though not one that parity forbids."]}, "run_times": {"this_property": ["HSE06 single point with band energies, 2 runs (10 atoms, 5×5×5 k-mesh): 26 s (bands at 2 k-points) and 38 s (bands at 3 k-points) on 16 vCPUs (AMD EPYC).", "r²SCAN single point with independent-particle optics, 2 runs (10 atoms, 6×6×6 k-mesh): 17 s (1 k-point for the optics, 23 empty bands) and 4.2 min (43 empty bands, k·p interpolation between the k-points) on 4 vCPUs (Intel Xeon).", "Together these used 35 vCPU-minutes."]}}